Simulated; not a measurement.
{"property": "charge levels of a point defect", "host": "polar orthorhombic HfO₂", "formula": "HfO2", "space_group": "Pca2_1", "defect": "a vacancy of Hf", "symbol": "v_Hf", "method": "The defects' values and the gaps are calculated by DFT, and not measured. The main ones are the hybrid HSE06's, with PBE0's and r²SCAN's beside them where those were obtained. The program is the DFT code, a plane-wave PAW code, at 420 eV, with one mean-value k-point in each supercell. In every functional the cell is held at r²SCAN's lattice, and the host's sites and the distances between them are r²SCAN's. At each charge r²SCAN relaxed many starts in the small cell (sites, bonds made or broken, spins and random moves), and the best of those in the main cell. HSE06 then relaxed the best few at the charges that might be stable, with further starts where a carrier might settle on one atom. PBE0, whose gap is wider, relaxed HSE06's lowest states again. Charged cells have Kumagai and Oba's correction (Phys. Rev. B 89, 195205), by our own code, with the static permittivity. Band edges are the perfect crystal's in the same functional, a hybrid's from a coarse mesh plus r²SCAN's change to a fine one, and they aren't shifted to the measured gap. As a check of the size, r²SCAN's lowest structures were relaxed again in the large cell. There is no spin–orbit coupling, dispersion term or vibrational energy. Each run's spin is collinear and fixed. Open shells with no net spin were tried only on dangling bonds in a covalent crystal, or where some moments had turned over by themselves. Holes on separate anions were mostly tried only with parallel spins, so their net spin is undecided.", "known_error": "Against 60 measured levels of pairs, most of them in Si and none a deep one in an oxide, this method's HSE06 missed by 0.09 eV on average and by at most 0.42, so close levels or spins may be in the wrong order, and 14 of the 60 came out metastable or at or beyond a band's edge. Against 18 measured binding energies HSE06 missed by 0.21 eV on average and by at most 0.74, nearly always binding too strongly. Other functionals' values weren't checked against measurements. Levels in wide-gap oxides and nitrides are probably less sure, since they move with the share of exact exchange. The large cell moved about 95% of r²SCAN's levels and bindings by 0.09 eV or less, though it tends to move a layered host's further. Searching 61 defects again, with three times the random moves, found a lower state in HSE06 for 5 of them, by 0.2 to 0.5 eV, and at 7 of 183 stable charges.", "definitions": "Each charge has the lowest sites, shape and spin that were found for it, so a level may join states on unlike sites. Levels are thermodynamic. Stable charges, structures and unlabelled values are HSE06's. A level at or just beyond an edge is of a localised state, and may lie inside the real gap, above all where HSE06's is too narrow. Another functional's values are for the same charges, from its own valence band, and may lie outside its own gap. They're left out where no such state was obtained in it, or its lowest isn't counted. A state isn't counted if a carrier has over 30% of its weight spread on the far half of the atoms, so shallow, hydrogen-like levels are missing, and such a donor or acceptor shows as charged across the gap. Nor is one in which the host breaks down at an extreme charge, by joining its anions with more holes than the parts bring or by further atoms leaving their sites, though most that have a milder charge's shape do count, as do most pairs with v_O at +2. Such states weren't searched in full. A state's energy is its cell's less the perfect cell's, with its electrons exchanged at the valence band's top and no reservoir for its atoms. Its nearest atoms are in Å from its middle. An atom's moment is the spin in its share of the cell, which can be a neighbour's dangling bond's. A small v is a vacancy.", "notes_with_values_in_HSE06_unless_they_name_another_method": ["At charges of +5 and above the search is much less sure in this polar host. In HSE06, like defects in polar HfO₂ and Hf₀.₅Zr₀.₅O₂ differed there by up to 2 eV.", "Some of these results are doubtful; see the notes after them."], "band_gap_eV": {"HSE06": 6.08, "PBE0": 6.85, "r2SCAN": 4.94}, "stable_charges_in_HSE06": [0, -1, -2, -4], "charge_transition_levels": [{"transition": "(0/-1)", "above_valence_band_eV": {"HSE06": 1.6, "PBE0": 1.98, "r2SCAN": 0.7, "r2SCAN_in_the_large_cell": 0.67}, "below_conduction_band_in_HSE06_eV": 4.48}, {"transition": "(-1/-2)", "above_valence_band_eV": {"HSE06": 1.88, "PBE0": 2.27, "r2SCAN": 1.1, "r2SCAN_in_the_large_cell": 1.05}, "below_conduction_band_in_HSE06_eV": 4.2}, {"transition": "(-2/-4)", "above_valence_band_eV": {"HSE06": 1.99, "PBE0": 2.37, "r2SCAN": 1.11, "r2SCAN_in_the_large_cell": 1.12}, "below_conduction_band_in_HSE06_eV": 4.1}], "levels_of_metastable_charges_between": [{"transition": "(-2/-3)", "above_valence_band_eV": {"HSE06": 2.12, "PBE0": 2.49, "r2SCAN": 1.12, "r2SCAN_in_the_large_cell": 1.18}, "below_conduction_band_in_HSE06_eV": 3.97}, {"transition": "(-3/-4)", "above_valence_band_eV": {"HSE06": 1.85, "PBE0": 2.25, "r2SCAN": 1.1, "r2SCAN_in_the_large_cell": 1.05}, "below_conduction_band_in_HSE06_eV": 4.23}], "states": [{"method": "HSE06", "charge": 0, "stable_for_fermi_levels_eV": [0.0, 1.6], "net_spin_μB": 0, "structure": "One O lies between the sites, with 2 O at 1.42 to 1.43 Å. A 3-fold site of O is empty, 1.75 Å from the O. A 7-fold site of Hf is empty, 1.05 Å from the O. The two empty sites are 2.03 Å apart.", "energy_eV": {"HSE06": 15737.181}, "of_which_Kumagai_Oba_correction_eV": 0, "nearest_atoms": ["O 0.56 0.06 0.39", "O 0.75 0.18 1.80", "O 1.85 0.08 -0.22", "O -1.39 2.83 -1.08", "O -1.36 -1.92 1.48", "Hf -0.12 1.88 -2.53", "Hf -2.64 1.83 0.27", "O 1.47 -2.35 1.53", "O 1.39 -2.42 -1.23", "O -1.54 -1.99 -1.23", "O -3.24 0.14 -0.57", "O 1.19 2.69 -1.10", "O -1.88 0.82 1.92", "O -1.87 0.82 -3.06", "O 0.69 0.10 -3.00", "Hf 2.84 1.90 0.22"], "next_state_found": {"method": "HSE06", "higher_by_eV": {"HSE06": 0.33}, "net_spin_μB": 2, "structure": "One O lies between the sites, with 1 O at 1.31 Å and 1 Hf at 2.44 Å. A 3-fold site of O is empty, 1.09 Å from the O. A 7-fold site of Hf is empty, 1.56 Å from the O. The two empty sites are 2.03 Å apart. Of the host's other atoms, these have drawn together: O–Hf from 3.43 to 2.72 Å. Its largest moments, in μB, are 0.70 on O, 0.61 on O, 0.33 on O and 0.27 on O."}}, {"method": "HSE06", "charge": -1, "stable_for_fermi_levels_eV": [1.6, 1.88], "net_spin_μB": 1, "structure": "One O lies between the sites, with 1 O at 1.31 Å and 1 Hf at 2.40 Å. A 3-fold site of O is empty, 1.08 Å from the O. A 7-fold site of Hf is empty, 1.59 Å from the O. The two empty sites are 2.03 Å apart. Its largest moments, in μB, are 0.61 on O and 0.33 on O.", "energy_eV": {"HSE06": 15738.781}, "of_which_Kumagai_Oba_correction_eV": 0.411, "nearest_atoms": ["O 0.41 0.39 -0.21", "O 1.67 0.05 -0.24", "O -1.32 2.69 -0.78", "O -1.30 -2.07 1.76", "Hf -0.03 1.67 -2.20", "Hf -2.54 1.68 0.58", "O 1.53 -2.49 1.82", "O 1.46 -2.53 -0.94", "O -1.47 -2.16 -0.93", "O 1.30 2.62 -0.82", "O 0.77 -0.06 2.72", "O -3.15 -0.03 -0.26", "O 0.81 -0.05 -2.85", "O -1.78 0.64 -2.75", "O -1.86 0.67 2.27", "Hf 2.92 1.76 0.53"], "next_state_found": {"method": "HSE06", "higher_by_eV": {"HSE06": 0.37}, "net_spin_μB": 1, "structure": "One O lies between the sites, with 1 O at 1.29 Å and 2 Hf at 2.30 to 2.77 Å. A 7-fold site of Hf is empty, 1.74 Å from the O. A 3-fold site of O is empty, 1.31 Å from the O. The two empty sites are 2.14 Å apart. Its largest moments, in μB, are 0.50 on O and 0.44 on O."}}, {"method": "HSE06", "charge": -2, "stable_for_fermi_levels_eV": [1.88, 1.99], "net_spin_μB": 0, "structure": "A 7-fold site of Hf is empty. Of the host's other atoms, these have drawn together: O–O from 2.72 to 1.45 Å. Of the host's other atoms, these have drawn apart: Hf–O from 2.14 to 3.21 Å.", "energy_eV": {"HSE06": 15740.663}, "of_which_Kumagai_Oba_correction_eV": 1.036, "nearest_atoms": ["O 0.04 1.45 -0.85", "O 1.48 1.22 -0.89", "O -1.53 -1.02 1.30", "O 1.30 -1.45 1.36", "O 1.22 -1.51 -1.39", "O -1.72 -1.15 -1.40", "O 0.53 0.96 2.28"], "next_state_found": {"method": "HSE06", "higher_by_eV": {"HSE06": 0.38}, "net_spin_μB": 0, "structure": "One O lies between the sites, with 1 O at 1.46 Å and 2 Hf at 2.15 to 2.24 Å. A 3-fold site of O is empty, 1.43 Å from the O. A 7-fold site of Hf is empty, 2.12 Å from the O. The two empty sites are 2.03 Å apart. Of the host's other atoms, these have drawn together: Hf–O from 3.43 to 2.47 Å."}}, {"method": "HSE06", "charge": -3, "stable_for_fermi_levels_eV": null, "net_spin_μB": 1, "structure": "A 7-fold site of Hf is empty. Its largest moments, in μB, are 0.81 on O.", "energy_eV": {"HSE06": 15742.779}, "of_which_Kumagai_Oba_correction_eV": 1.743}, {"method": "HSE06", "charge": -4, "stable_for_fermi_levels_eV": [1.99, 6.08], "net_spin_μB": 0, "structure": "A 7-fold site of Hf is empty.", "energy_eV": {"HSE06": 15744.634}, "of_which_Kumagai_Oba_correction_eV": 2.631, "nearest_atoms": ["O -0.96 1.79 -0.78", "O -1.54 -1.03 1.31", "O 1.83 1.10 -0.85", "O 1.30 -1.47 1.35", "O 1.23 -1.56 -1.38", "O -1.73 -1.16 -1.39", "O 0.52 0.95 2.28"]}], "search": {"charges_tried": [-8, -7, -6, -5, -4, -3, -2, -1, 0, 1, 2], "r2SCAN_relaxations_in_the_small_cell": 724, "r2SCAN_relaxations_in_the_main_cell": 85, "HSE06_relaxations": 69}, "host_crystal": {"lattice": "relaxed in r²SCAN", "primitive_cell_Å": ["0.0000 5.0304 0.0000", "0.0000 0.0000 5.0591", "5.2463 0.0000 0.0000"], "atoms_Å": ["Hf 0.1704 1.1720 0.0018", "Hf 5.0759 3.8585 2.5313", "Hf 2.4527 1.1720 2.5313", "Hf 2.7936 3.8585 0.0018", "O 0.6975 2.1630 1.8247", "O 4.5489 2.8675 4.3542", "O 1.9257 2.1630 4.3542", "O 3.3206 2.8675 1.8247", "O 1.2181 4.8348 3.7957", "O 4.0283 0.1956 1.2662", "O 1.4051 4.8348 1.2662", "O 3.8412 0.1956 3.7957"], "static_permittivity_in_r2SCAN_xx_yy_zz": [19.2, 23.7, 22.0], "supercells": {"small": {"atoms": 96, "nearest_image_Å": 10.5}, "main": {"atoms": 144, "nearest_image_Å": 12.4, "matrix": [[-2, 1, -1], [1, -2, -1], [-1, -2, 1]], "k_point": [0.188, 0.187, -0.25]}, "large": {"atoms": 312, "nearest_image_Å": 16}}}, "notes_on_the_results": {"notes_with_values_in_HSE06_unless_they_name_another_method": ["In HSE06 this host's cell holds several electrons about 0.5 eV under the conduction band even around isovalent Zr, so a level within 0.7 eV of that band may be partly the host's own.", "v_Hf(0) is metastable: in r²SCAN the same atoms are 0.13 eV lower as another defect, which isn't counted and wasn't itself searched. There: One O lies 0.89 Å from a 7-fold site of Hf, with 2 O at 1.44 Å. A 3-fold site of O is empty, 2.15 Å from the O.", "v_Hf(0) has more of the host's atoms off their sites than at -4, so its further carriers may be held by the rearranged host as much as by the defect.", "v_Hf(-1) has more of the host's atoms off their sites than at -4, so its further carriers may be held by the rearranged host as much as by the defect.", "v_Hf(-4) has a charge correction of 2.6 eV, so its energy is less sure.", "As the cell gives it, v_Hf would also take the charge -6 within 0.7 eV of the conduction band. That isn't counted, as those electrons may be the host's own, and so may those of any level as near to that band.", "In r²SCAN, at some Fermi levels, the atoms of v_Hf are lower as another defect of charge +2, which isn't counted. There: One O lies 0.94 Å from a 7-fold site of Hf, with 2 O at 1.30 to 1.40 Å. A 3-fold site of O is empty, 1.92 Å from the O. Its largest moments, in μB, are 0.68 on O, 0.42 on O and 0.39 on O.", "v_Hf(+1) has a state in which atoms of the host have joined or left their sites to take the further holes, which isn't counted. It would lie under the less positive charges for a Fermi level below 1.04 eV.", "v_Hf(+2) has a state in which atoms of the host have joined or left their sites to take the further holes, which isn't counted. It would lie under the less positive charges for a Fermi level below 0.41 eV.", "In HSE06 the host traps a hole by itself, 0.30 eV from the band's edge, so a further one that a defect holds no more than 0.05 eV deeper isn't counted."]}, "run_times": ["search of many r²SCAN relaxations, four at a time, in the small cell, 11 runs (95 atoms): 2,214 to 8,497 s each on 16 vCPUs (AMD EPYC).", "r²SCAN relaxation, in the main cell, 86 runs: 70 to 599 s each on 8 vCPUs (AMD EPYC, Intel Xeon).", "HSE06 band edges, in the primitive cell (12 atoms): 27 s on 32 vCPUs (AMD EPYC).", "r²SCAN band edges, in the primitive cell, 2 runs (12 atoms): 8 to 29 s each on 32 vCPUs (AMD EPYC).", "HSE06 relaxation, in the main cell, 70 runs: 7 to 57 s each on one H100.", "r²SCAN relaxation, in the large cell, 12 runs: 5 to 21 s each on one H100.", "PBE0 relaxation, in the main cell, 12 runs: 6 to 22 s each on one H100.", "PBE0 band edges, in the primitive cell (12 atoms): 25 s on 32 vCPUs (AMD EPYC)."]}